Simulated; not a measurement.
{"formula": "Hf2TiNi2Pd2As4", "space_group": "Pm", "property": "electric field gradients and quadrupole couplings", "method": {"name": "r²SCAN", "program": "our DFT code", "known_error": "In our tests on 74 crystals, 83 quadrupole couplings of various elements lay typically 10% from the measured ones, and within 25% four times in five, though small ones can be far off."}, "notes": ["The gradients are for atoms at rest. Vzz is the tensor's principal value of largest size. A coupling is the size of eQVzz/h, for the isotope's tabulated quadrupole moment Q (Stone, IAEA, INDC(NDS)-0833, 2021). A site's number counts its element's sites in the structure's order.", "Spin–orbit coupling is left out, which can move the gradients at and beside Hf. In our tests it moved some heavy elements' by next to nothing, and Bi's in Bi₂Se₃ by over half."], "caution": "Some of these results are doubtful; see the notes after them.", "values": {"sites": {"Hf1": {"Vzz_1e21_V_per_m2": -4.3, "asymmetry": 0.01, "isotope": "177Hf", "quadrupole_coupling_size_MHz": 350, "highest_NQR_line_MHz": 75.0}, "Hf2": {"Vzz_1e21_V_per_m2": -11.8, "asymmetry": 0.81, "isotope": "177Hf", "quadrupole_coupling_size_MHz": 961, "highest_NQR_line_MHz": 192}, "Ti": {"Vzz_1e21_V_per_m2": -1.5, "asymmetry": 0.77, "isotope": "49Ti", "quadrupole_coupling_size_MHz": 8.95, "highest_NQR_line_MHz": 1.8}, "Ni1": {"Vzz_1e21_V_per_m2": -1.64, "asymmetry": 0.35, "isotope": "61Ni", "quadrupole_coupling_size_MHz": 6.42, "highest_NQR_line_MHz": 3.27}, "Ni2": {"Vzz_1e21_V_per_m2": 1.08, "asymmetry": 0.01, "isotope": "61Ni", "quadrupole_coupling_size_MHz": 4.22, "highest_NQR_line_MHz": 2.11}, "Pd1": {"Vzz_1e21_V_per_m2": null}, "Pd2": {"Vzz_1e21_V_per_m2": null}, "As1": {"Vzz_1e21_V_per_m2": -15.1, "asymmetry": 0.85, "Vzz_axis": "at 42° to its shortest bond (to Ni)", "isotope": "75As", "quadrupole_coupling_size_MHz": 114, "highest_NQR_line_MHz": 63.3}, "As2": {"Vzz_1e21_V_per_m2": -3.78, "asymmetry": 0.17, "Vzz_axis": "along b", "isotope": "75As", "quadrupole_coupling_size_MHz": 28.4, "highest_NQR_line_MHz": 14.3}, "As3": {"Vzz_1e21_V_per_m2": 4.24, "asymmetry": 0.46, "Vzz_axis": "at 55° to its shortest bond (to Ni)", "isotope": "75As", "quadrupole_coupling_size_MHz": 31.9, "highest_NQR_line_MHz": 16.5}, "As4": {"Vzz_1e21_V_per_m2": 11.7, "asymmetry": 0.3, "Vzz_axis": "towards a neighbouring Ni", "isotope": "75As", "quadrupole_coupling_size_MHz": 87.8, "highest_NQR_line_MHz": 44.5}}}, "structure": {"cell": {"a": 6.372, "b": 3.804, "c": 7.459, "beta": 91.25}, "sites": [["Hf", "1a", 0, 0, 0], ["Hf", "1b", 0.44, 0.5, 0.499], ["Ti", "1a", 0.5048, 0, 0.8641], ["Ni", "1a", 0.1145, 0, 0.6326], ["Ni", "1b", 0.8308, 0.5, 0.7393], ["Pd", "1a", 0.6054, 0, 0.2521], ["Pd", "1b", 0.3173, 0.5, 0.1244], ["As", "1a", 0.178, 0, 0.3253], ["As", "1a", 0.7377, 0, 0.5743], ["As", "1b", 0.2116, 0.5, 0.7981], ["As", "1b", 0.7162, 0.5, 0.0421]], "relaxed_in": "r²SCAN", "starting_structure": "a calculated one from the Open Quantum Materials Database"}, "ground_state": {"method": "r²SCAN", "program": "our DFT code", "energy_above_hull_meV_per_atom": 20, "magnetic_order": "none"}, "notes_on_the_results": {"notes": ["In 10²¹ V/m², Vzz comes out as −4.43 (asymmetry 0.30) at Pd1 and +2.94 (asymmetry 0.19) at Pd2. That isn't given as a value, since it's what is left of large parts that cancel, on which our codes have disagreed.", "By Löwdin's projections, As1's p orbital along the axis of Vzz holds 1.36 electrons, and the two across it 1.20 each on average; As3's p orbital along the axis of Vzz holds 1.30 electrons, and the two across it 1.32 each on average; As4's p orbital along the axis of Vzz holds 1.23 electrons, and the two across it 1.33 each on average. These counts move charge from anions to cations, so they compare only between sites with like neighbours, and to about 0.03 electron. In our tests an imbalance of under 0.2 electron followed the gradient poorly.", "The gradient at Ni1 and Ni2 is less sure than the known error says. In our repeats of gradients over 0.3 × 10²¹ V/m² that passed our other checks, our DFT code's and VASP's sizes differed by over a quarter at 17 of 48 sites of Ni and 12 of 44 of Ir, against 4% of all others.", "At Hf1, Hf2, Ti, Ni1 and Ni2, a coarser mesh of k-points may change the gradient by up to a quarter, or by 0.04 × 10²¹ V/m² where it is small.", "Where the asymmetry is near 1, Vzz's sign and axis say little."]}, "run_times": {"this_property": ["Our DFT code, r²SCAN single point with electric field gradients, 2 runs (11 atoms): 29 s (480 k-points) and 65 s (1,008 k-points) on 16 vCPUs (AMD EPYC).", "Our DFT code, r²SCAN single point (11 atoms, 480 k-points): 49 s on 16 vCPUs (AMD EPYC).", "Together these used 38 vCPU-minutes."]}}